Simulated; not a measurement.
{"formula": "LaCo2Ga9", "space_group": "P6/mmm", "property": "phonon-limited electrical resistivity", "method": {"name": "An attempt at harmonic phonons and their coupling to the electrons by linear response in r²SCAN, without spin–orbit coupling", "program": "dft", "known_error": "In our tests, several metals that have been made had an imaginary phonon in PBEsol, and of the 48 that didn't, three had one in r²SCAN."}, "notes": ["The remaining notes are on the crystal's structure and ground state.", "r²SCAN puts the magnetic metals Cr, Fe and Co too low in energy beside many of their compounds, so one that has been made can seem unstable, most of all where that element is among its competing phases."], "structure": {"cell": {"a": 7.781, "c": 3.858}, "sites": [["La", "1a", 0, 0, 0], ["Co", "2c", "1/3", "2/3", 0], ["Ga", "3f", 0.5, 0, 0], ["Ga", "6m", 0.2083, 0.4166, 0.5]], "relaxed_in": "r²SCAN", "starting_structure": "a calculated one from the Alexandria database"}, "values": {"resistivity_300K_microohm_cm": null}, "ground_state": {"method": "r²SCAN", "program": "dft", "energy_above_hull_meV_per_atom": 41, "magnetic_order": "none"}, "notes_on_the_results": {"notes": ["No value is given. In r²SCAN it has an imaginary harmonic phonon, of 2.2i meV at Γ, but the energy's curvature along that mode is only −0.081 eV/Å². That is small enough to be an error of the meshes or the functional. In that phonon, Ga has 100% of the atoms' mean square displacement. That displacement is 100% in the plane of a and b. Of the mean square motion between Ga and its nearest neighbours (Co and Ga), 19% is along the bonds and the rest across them. There were 2 runs, in which the phonons' mesh, the k-points and the Fermi surface's mesh stood for supercells of the following widths. At 12, 35 and 93 Å, a calculated phonon was imaginary, at 2.1i meV. At 12, 46 and 93 Å, a calculated phonon was imaginary, at 2.2i meV."]}, "run_times": {"this_property": ["r²SCAN single point, 2 runs (12 atoms): 11 s (54 k-points) and 30 s (637 k-points) on 4 vCPUs (Intel Xeon).", "r²SCAN relaxation (12 atoms, 250 k-points, 2 steps): 11 s on 16 vCPUs (Intel Xeon).", "r²SCAN DFPT electron–phonon coupling with its ground state, Boltzmann resistivity and Eliashberg equations, completed despite an imaginary phonon, 2 runs (12 atoms, 12-point q-mesh, 6,144-point fine k- and q-mesh): 18 min (324 k-points) and 33 min (768 k-points) on 60 vCPUs (Intel Xeon).", "Together these used 51 vCPU-hours."]}}